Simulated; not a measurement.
{"formula": "Cd4ZnO5", "space_group": "R3m", "property": "refractive index and optical absorption", "method": {"name": "r²SCAN by independent particles, moved to HSE06's gap, without excitons, local fields, phonons or spin–orbit coupling", "program": "dft"}, "notes": ["Optical spectrum by independent particles, in the DFT code with r²SCAN, without excitons, local fields, phonons or spin–orbit coupling. Every transition is moved up by 0.94 eV, which makes the least direct gap 1.08 eV, as in HSE06. That is also its band gap.", "The remaining notes are on the crystal's structure and ground state.", "The gap of an oxide of Zn, Cd, In or tetravalent Sn in r²SCAN is often half the real one."], "caution": "Some of these results are doubtful; see the notes after them.", "values": {"refractive_index_at_589_nm": null, "onset_of_direct_absorption_at_1_per_μm_eV": null}, "structure": {"cell": {"a": 3.489, "c": 43.649}, "sites": [["Cd", "3a", 0, 0, 0], ["Cd", "3a", 0, 0, 0.1951], ["Cd", "3a", 0, 0, 0.4025], ["Cd", "3a", 0, 0, 0.5975], ["Zn", "3a", 0, 0, 0.7985], ["O", "3a", 0, 0, 0.0499], ["O", "3a", 0, 0, 0.245], ["O", "3a", 0, 0, 0.4529], ["O", "3a", 0, 0, 0.6475], ["O", "3a", 0, 0, 0.8428]], "relaxed_in": "r²SCAN", "starting_structure": "a calculated one from the Alexandria database"}, "ground_state": {"method": "r²SCAN", "program": "dft", "energy_above_hull_meV_per_atom": 110, "magnetic_order": "none"}, "notes_on_the_results": {"notes": ["The unshifted direct gap is under 0.15 eV. The dipoles grow as one over that gap, and a shift doesn't shrink them, so the absorption near the edge can be far too high. So none of the figures in these notes is given as a value.", "The transition across r²SCAN's least direct gap, at Γ, is allowed: its Kane energy 2|p|²/m is 2.1 eV, as a mean over polarisations (3.2 across c and 0.00 along c). That is summed over the 2 transitions within about 0.03 eV of the lowest. Another strong one lies only 0.10 eV higher, and isn't counted.", "Averaged over polarisations, absorption reaches 1 per μm (10⁴ cm⁻¹) at 1.08 eV, which is at the band gap of 1.08 eV, and 10 per μm at 1.57 eV. At 589 nm (2.10 eV) it is 13 per μm.", "The polarisations' onsets lie close together: their spread, from where one reaches 1 per μm to where all do, is 0.08 eV.", "Up to 8 eV, the mean ε₂ has a peak of 3.0 at 1.5 eV.", "With the ions held, the mean permittivity is 5.52 in the static limit, for a long-wave index of 2.35 and a birefringence of 0.016. At 589 nm the mean refractive index is 2.13 (2.12 across c and 2.16 along c), with a birefringence of 0.043. That photon's energy lies above the direct gap, so the index there is the real part of a complex one, and can change fast with the wavelength. The mean index doesn't rise from 656 nm to 486, where it is 2.21 and 2.01, so it has no Abbe number.", "Sunlight (AM1.5G) offers 44.7 mA/cm² above the band gap of 1.08 eV, of which a film 500 nm thick on a mirror, with no reflection at its front, absorbs 44.5. With only the radiative loss of a perfect absorber with that gap, the film's efficiency would be 32.1%.", "The shift exceeds the gap that it corrects, so the strength of the absorption near the edge is uncertain."], "on_the_method": {"known_error": "Our tests don't cover a spectrum that fails its checks."}}, "run_times": {"this_property": ["HSE06 single point (10 atoms, 121 k-points): 60 s on 16 vCPUs (AMD EPYC).", "r²SCAN single point with independent-particle optics, 2 runs (10 atoms, 200 k-points): 14 s (1 k-point for the optics, 13 empty bands) and 9.2 min (33 empty bands) on 4 vCPUs (AMD EPYC).", "Together these used 54 vCPU-minutes."]}}